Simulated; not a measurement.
{"formula": "DyFeO3", "space_group": "Pnma", "property": "the electronic and static permittivities, Born charges and optical vibrations at Γ", "method": {"name": "the dielectric response, starting from the crystal as relaxed in PBE0", "program": "our DFT code", "run_in": "PBE0", "as_run": ["Our DFT code calculated the response to a field and the vibrations at Γ by perturbation theory in PBE0, for the relaxed crystal, in its magnetic order. The force constants come from a coarser k-mesh than usual, on which soft polar vibrations come out too soft."], "by_quantity": ["birefringence: PBE0, of the electrons alone, at long wavelengths; in size", "refractive index: PBE0, of the electrons alone, at long wavelengths"], "in_general": "Perturbation theory gives the electronic permittivity and, except in most magnets, the Born charges. Where it can't take the ground state's functional, another stands in. Harmonic vibrations give the ions' part. Against measurements, r²SCAN's electronic permittivity was typically 5% off (HSE06's 2%), at worst 31% high or 66% low, and the top frequency 3%. Across 120 crystals, r²SCAN's static permittivity was typically 4% off below 20, and 21% above. Our DFT code gives the electrons' response and force constants. A repeat uses VASP. Our own scripts take slopes where runs give only forces or Berry phases, impose symmetry and sum rules, find the modes, and apply Gonze and Lee's formulas.", "caveats": ["Our PAW files hold the 4f electrons of Dy in the core, as those of a trivalent ion, so its 4f moments and levels are left out unless a method treats that shell by name."]}, "notes": ["Our DFT code calculated the response to a field and the vibrations at Γ by perturbation theory in PBE0, for the relaxed crystal, in its magnetic order. The force constants come from a coarser k-mesh than usual, on which soft polar vibrations come out too soft."], "structure": {"cell": {"a": 5.583, "b": 7.603, "c": 5.269}, "sites": [["Dy", "4c", 0.0687, 0.25, 0.4808], ["Fe", "4a", 0, 0, 0], ["O", "4c", 0.46, 0.25, 0.612], ["O", "8d", 0.1958, 0.5577, 0.6937]], "relaxed_in": "PBE0", "starting_structure": "a measured one from the Crystallography Open Database"}, "values": {"electronic_permittivity": 4.95, "static_permittivity": 25.6, "refractive_index": 2.224, "birefringence": 0.05, "lowest_optical_vibration_at_Γ_in_cm⁻¹": 79, "highest_vibration_at_Γ_without_the_longitudinal_shift_in_cm⁻¹": 671, "highest_vibration_at_Γ_with_the_longitudinal_shift_in_cm⁻¹": 671}, "notes_on_the_results": {"notes": ["Electronic permittivity ε∞, with the ions held: 5.05 along a, 4.83 along b and 4.96 along c, with a mean of 4.95. Well below the gap and above the vibrations, the mean gives a refractive index of 2.224, and the birefringence is 0.050.", "Born charges in e, as means over directions: Dy +3.83, Fe +4.00, O1 −2.62 (principal values −3.21, −2.73 and −1.92), O2 −2.61 (principal values −3.35, −2.34 and −2.13).", "Static permittivity, with the ions free and the cell held: 23.6 along a, 27.0 along b and 26.1 along c, with a mean of 25.6. Of the 20.6 that the ions add to the mean, 3.34 comes from the vibration at 153 cm⁻¹ (kinetic energy 52% O, 30% Dy and 18% Fe), 3.06 from that at 248 cm⁻¹ (67% Fe and 30% O) and 2.91 from that at 311 cm⁻¹ (55% Fe and 43% O). The lowest vibration that adds 0.1 or more is at 113 cm⁻¹ (80% Dy and 18% Fe), and adds 0.15. The polar vibrations' mean frequency, weighted by what each adds and taken over inverse squares, is 222 cm⁻¹.", "Optical vibrations at Γ, without the longitudinal shift, run from 79 to 671 cm⁻¹, and number 57. The lowest one's kinetic energy is 81% Dy and 11% O, and the highest one's 100% O. With the field that a long polar wave brings, the polar vibrations reach 661 cm⁻¹ at most, so the highest frequency is still the 671 of one that isn't polar."]}, "run_times": {"this_calculation": ["Our DFT code, PBE0 DFPT Γ-point phonons with their ground state (20 atoms, 24 k-points, spin-polarised): 35 min on 32 vCPUs (AMD EPYC).", "Our DFT code, PBE0 single point (20 atoms, 24 k-points, spin-polarised): 2.1 min on 16 vCPUs (AMD EPYC).", "Our DFT code, PBE0 DFPT permittivity and Born charges with their ground state (20 atoms, 24 k-points, spin-polarised): 12 min on 32 vCPUs (Intel Xeon).", "Together these used 25 vCPU-hours."]}}